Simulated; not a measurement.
{"formula": "YTa2CrC4", "space_group": "Cmcm", "property": "orbital make-up of the electronic states", "method": {"name": "r²SCAN, with Löwdin's projections of the states", "program": "our DFT code", "known_error": "In our tests on 61 crystals, our DFT code and VASP agreed within 0.05 eV on a centre and 1 point on a share nine times in ten, but another choice of orbitals often changes a share by 10 to 60% of itself, and typically moves a centre by 0.1 eV, or by 0.3 for an early metal's d and 0.7 for a metal's p."}, "notes": ["Our DFT code projects the states on free atoms' orbitals, made orthogonal by Löwdin's method, and our own script averages over energy, so counts and shares are approximate.", "A shell's centre is the mean energy of the middle 80% of its filled states, over all its element's atoms, and its marks are the means around their 10% and 90% points. Its count includes its share of the bonds, so a formally empty shell has one too.", "Energies are from the Fermi level, and states are counted down to −17 eV. A shell may have gaps between its marks, so its centre is a mean and needn't be a level. Weight in a distant band can pull a mark far out, and the centre too.", "Densities of states are of both spins, and are converged to about 5%, except beside narrow peaks and in dips. Those at the Fermi level are averaged over about 0.1 eV, so beside a steep edge they take in its tail.", "The rest of the states lies in shells that aren't named, such as most elements' outer s, or in no orbital, as between the atoms. Most metals' empty p shells aren't projected on, so their neighbours' counts and shares take in part of that weight.", "The d shell of Y is wide enough to take in part of the neighbours' states, so its weight in the filled states and at the Fermi level can be too high.", "These states are calculated without spin–orbit coupling, which would split Ta 5d.", "The remaining notes are on the crystal's structure and ground state.", "r²SCAN puts the magnetic metals Cr, Fe and Co too low in energy beside many of their compounds, so one that has been made can seem unstable, most of all where that element is among its competing phases.", "r²SCAN can give a metal moments that are too large, or that the real one lacks, and can choose the wrong order."], "structure": {"cell": {"a": 3.202, "b": 11.041, "c": 10.956}, "sites": [["Y", "4c", 0, 0.1025, 0.25], ["Ta", "8f", 0, 0.37, 0.0417], ["Cr", "4c", 0, 0.8353, 0.25], ["C", "4a", 0, 0, 0], ["C", "4c", 0, 0.4295, 0.25], ["C", "8f", 0, 0.2639, 0.6159]], "relaxed_in": "r²SCAN", "starting_structure": "a calculated one from the Alexandria database"}, "values": {"filled_shells": {"Y 4d": {"electrons_per_atom": 1.9, "centre_eV": null, "lower_mark_eV": null, "upper_mark_eV": -0.8}, "Ta 5d": {"electrons_per_atom": 3.6, "centre_eV": null, "lower_mark_eV": null, "upper_mark_eV": -1.0}, "Cr 3d": {"electrons_per_atom": 5.0, "centre_eV": -3.46, "lower_mark_eV": null, "upper_mark_eV": -0.5}, "C 2p": {"electrons_per_atom": 3.3, "centre_eV": -3.82, "lower_mark_eV": -5.7, "upper_mark_eV": -1.8}}, "states_at_the_fermi_level_per_eV_per_atom": 0.25, "mean_states_per_eV_per_atom_in_ranges_from_the_fermi_level": {"−1.5 to 0 eV": 0.26, "−0.3 to 0 eV": 0.35, "0 to 0.3 eV": 0.23, "0 to 1.5 eV": 0.36}, "shares_at_the_fermi_level_percent": {"Ta 5d": 33, "Cr 3d": 29, "C 2p": 26, "Y 4d": 8, "the rest": 4}, "states_at_the_fermi_level_per_eV_per_atom_of_its_element": {"Y 4d": 0.16, "Ta 5d": 0.33, "Cr 3d": 0.57, "C 2p": 0.13}}, "ground_state": {"method": "r²SCAN", "program": "our DFT code", "energy_above_hull_meV_per_atom": 51, "magnetic_order": "antiferromagnetic"}, "notes_on_the_results": {"notes": ["Part of Y 4d lies far down, among the s bands, which pull its lower mark down to −11.2 eV, and can pull its centre too, which comes out at −4.24 eV, so neither is given as a value.", "Part of Ta 5d lies far down, among the s bands, which pull its lower mark down to −10.2 eV, and can pull its centre too, which comes out at −4.24 eV, so neither is given as a value.", "Part of Cr 3d lies far down, among the s bands, which pull its lower mark down to −7.7 eV, so that isn't given as a value.", "Within 1.5 eV of the Fermi level the density of states, per eV and atom and averaged over about 0.1 eV, is highest (0.48) at the upper end of that range. Within 1.5 eV of the Fermi level it is lowest (0.080) at −1.40 eV."]}, "run_times": {"this_property": ["Our DFT code, r²SCAN single point with density of states (16 atoms, 576 k-points, 2,646-point k-mesh for the density of states, spin-polarised): 3.8 min on 16 vCPUs (AMD EPYC)."]}}